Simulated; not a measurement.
{"formula": "C8H8Cd2N16", "space_group": "P2_1/c", "property": "electric field gradients and quadrupole couplings", "method": {"name": "r²SCAN+rVV10", "program": "dft", "known_error": "In our tests on 74 crystals, 83 quadrupole couplings of various elements lay typically 10% from the measured ones, and within 25% four times in five, though small ones can be far off."}, "notes": ["The gradients are for atoms at rest. Vzz is the tensor's principal value of largest size. A coupling is the size of eQVzz/h, for the isotope's tabulated quadrupole moment Q (Stone, IAEA, INDC(NDS)-0833, 2021). A site's number counts its element's sites in the structure's order.", "Our tests had no ²H, and no ¹⁴N in a molecule. Where water or a CH₃, NH₃ or NH₄ group turns, a measured coupling is an average, and can be far smaller.", "The remaining notes are on the crystal's structure and ground state.", "The gap in r²SCAN+rVV10 is typically 20 to 30% too narrow, by our tests."], "caution": "Some of these results are doubtful; see the notes after them.", "structure": {"cell": {"a": 8.612, "b": 8.535, "c": 13.141, "beta": 129.68}, "sites": [["Cd", "4e", 0.13, 0.189, 0.1336], ["C", "4e", 0.0156, 0.5858, 0.7425], ["C", "4e", 0.2155, 0.2204, 0.9209], ["C", "4e", 0.2314, 0.5938, 0.0961], ["C", "4e", 0.389, 0.7096, 0.6104], ["N", "4e", 0.0175, 0.5494, 0.6459], ["N", "4e", 0.0871, 0.018, 0.5529], ["N", "4e", 0.1257, 0.1933, 0.7927], ["N", "4e", 0.135, 0.1364, 0.9624], ["N", "4e", 0.2043, 0.73, 0.0333], ["N", "4e", 0.3655, 0.17, 0.4968], ["N", "4e", 0.4209, 0.5702, 0.2053], ["N", "4e", 0.4775, 0.1969, 0.2855], ["H", "4e", 0.1173, 0.5336, 0.8397], ["H", "4e", 0.4618, 0.162, 0.4777], ["H", "4e", 0.4376, 0.1771, 0.5948], ["H", "4e", 0.4292, 0.5974, 0.5955]], "relaxed_in": "r²SCAN+rVV10", "starting_structure": "a measured one from the Crystallography Open Database"}, "values": {"sites": {"Cd": {"Vzz_1e21_V_per_m2": 6.81, "asymmetry": 0.07}, "C1": {"Vzz_1e21_V_per_m2": -1.99, "asymmetry": 0.7}, "C2": {"Vzz_1e21_V_per_m2": 1.2, "asymmetry": 0.37}, "C3": {"Vzz_1e21_V_per_m2": -0.8, "asymmetry": 0.06}, "C4": {"Vzz_1e21_V_per_m2": -2.42, "asymmetry": 0.75}, "N1": {"Vzz_1e21_V_per_m2": 7.03, "asymmetry": 0.74, "Vzz_axis": "at 55° to its shortest bond (to C)", "isotope": "14N", "quadrupole_coupling_size_MHz": 3.47, "highest_NQR_line_MHz": 3.25}, "N2": {"Vzz_1e21_V_per_m2": -9.49, "asymmetry": 0.13, "Vzz_axis": "at 63° to its shortest bond (to N)", "isotope": "14N", "quadrupole_coupling_size_MHz": 4.69, "highest_NQR_line_MHz": 3.67}, "N3": {"Vzz_1e21_V_per_m2": 4.57, "asymmetry": 0.95, "Vzz_axis": "at 36° to its shortest bond (to C)", "isotope": "14N", "quadrupole_coupling_size_MHz": 2.26, "highest_NQR_line_MHz": 2.23}, "N4": {"Vzz_1e21_V_per_m2": 7.63, "asymmetry": 0.28, "Vzz_axis": "at 52° to its shortest bond (to C)", "isotope": "14N", "quadrupole_coupling_size_MHz": 3.77, "highest_NQR_line_MHz": 3.1}, "N5": {"Vzz_1e21_V_per_m2": -5.64, "asymmetry": 0.35, "Vzz_axis": "at 50° to its shortest bond (to C)", "isotope": "14N", "quadrupole_coupling_size_MHz": 2.79, "highest_NQR_line_MHz": 2.33}, "N6": {"Vzz_1e21_V_per_m2": -9.21, "asymmetry": 0.25, "Vzz_axis": "at 74° to the line to its nearest atom, an H", "isotope": "14N", "quadrupole_coupling_size_MHz": 4.55, "highest_NQR_line_MHz": 3.7}, "N7": {"Vzz_1e21_V_per_m2": -9.02, "asymmetry": 0.34, "Vzz_axis": "at 39° to its shortest bond (to C)", "isotope": "14N", "quadrupole_coupling_size_MHz": 4.46, "highest_NQR_line_MHz": 3.72}, "N8": {"Vzz_1e21_V_per_m2": -6.41, "asymmetry": 0.84, "Vzz_axis": "at 41° to its shortest bond (to C)", "isotope": "14N", "quadrupole_coupling_size_MHz": 3.17, "highest_NQR_line_MHz": 3.04}, "H1": {"Vzz_1e21_V_per_m2": 2.82, "asymmetry": 0.09, "isotope": "2H", "quadrupole_coupling_size_MHz": 0.195, "highest_NQR_line_MHz": 0.15}, "H2": {"Vzz_1e21_V_per_m2": 3.7, "asymmetry": 0.16, "isotope": "2H", "quadrupole_coupling_size_MHz": 0.256, "highest_NQR_line_MHz": 0.202}, "H3": {"Vzz_1e21_V_per_m2": 3.59, "asymmetry": 0.17, "isotope": "2H", "quadrupole_coupling_size_MHz": 0.248, "highest_NQR_line_MHz": 0.197}, "H4": {"Vzz_1e21_V_per_m2": 2.9, "asymmetry": 0.08, "isotope": "2H", "quadrupole_coupling_size_MHz": 0.2, "highest_NQR_line_MHz": 0.154}}}, "ground_state": {"method": "r²SCAN+rVV10", "program": "dft", "energy_above_hull_meV_per_atom": 162, "magnetic_order": "none"}, "notes_on_the_results": {"notes": ["By Löwdin's projections, N2's p orbital along the axis of Vzz holds 1.56 electrons, and the two across it 1.09 each on average; N6's p orbital along the axis of Vzz holds 1.74 electrons, and the two across it 1.26 each on average; N7's p orbital along the axis of Vzz holds 1.55 electrons, and the two across it 1.11 each on average. These counts move charge from anions to cations, so they compare only between sites with like neighbours, and to about 0.03 electron. In our tests such counts followed large changes of a gradient, but not always those of about 10%.", "Where the asymmetry is near 1, Vzz's sign and axis say little."]}, "run_times": {"this_property": ["r²SCAN+rVV10 single point with electric field gradients (68 atoms, 54 k-points): 37 s on 16 vCPUs (AMD EPYC).", "r²SCAN+rVV10 single point (68 atoms, 54 k-points): 43 s on 16 vCPUs (AMD EPYC).", "Together these used 21 vCPU-minutes."]}}